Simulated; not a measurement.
{"what": "Modifying a surface, as before an etch: OH replaced by Cl, on hydroxylated bixbyite In₂O₃(111), with 3.4 bridging OH per nm²", "coverage": "4 exchanges in the cell, which is 2.3 per nm², or 4 for each (1×1) cell of the unreconstructed face", "series": "The coverage changes, through 1, 2, 4 and 6 in the cell.", "method": "Plane-wave PAW DFT in our DFT code, with a smooth cutoff centred on 570 eV, a Γ-centred 2×2 mesh, a dipole correction, and Gaussian smearing of 0.02 eV, extrapolated to zero. Slabs and gases were relaxed in r²SCAN+rVV10. RPBE, rev-vdW-DF2 and HSE06 are single points on the r²SCAN+rVV10 structures and lattice, and of those only rev-vdW-DF2 has dispersion. The cell keeps the untreated lattice, so a modified layer can be strained. Energies have no zero-point, thermal or spin–orbit terms, and none is a barrier. Each slab's energy had a search for lower electronic states, spin-polarised ones included (a lighter one in HSE06). Each gas is the lowest of a few shapes, in each functional's own lowest spin, which needn't be the measured ground state.", "starting_surface": "In₄₈H₁₂O₇₈, over 177.7 Å². The slab was cut from the bulk crystal, with 3 trilayers, of which the lowest is held. Water was split on it, at places that were sought with the learned potential PET-MAD and ranked in r²SCAN+rVV10. Its back has the same ending, which is held too.", "search": "Basin hopping with short anneals, on the learned potentials PET-MAD-XS and PET-MAD-S (1.6), which have no spin, tried 6,224 structures, with the added atoms on the surface, in its bonds and beneath it. The lowest structures with other added elements were also tried here, first on a learned potential. The surface's own atoms could move, but none was added or lost beyond the exchange, which fixes only the net composition. A structure didn't count if a molecule had come off (but for a hydride that hydrogen bonds hold), if two like added atoms had bonded, if one lay among the held atoms, or if it stood over 6 Å above the starting top. DFT calculated 16 of them and relaxed 9, with PET-MAD-S choosing the optimiser's steps. The lowest in this cell needn't be the real surface's form, nor one that it can reach.", "known_errors": "This surface's values haven't been checked against measurements. On elemental metals, r²SCAN+rVV10 overbound 14 measured adatoms by a mean 12% of their bonds (0.41 eV), and RPBE erred by 5%. Against nine measured enthalpies of reactions among main-group gases, the bare electronic energies were off by a mean 2% (0.16 eV) in r²SCAN+rVV10, 8% in RPBE, 5% in rev-vdW-DF2 and 2% in HSE06. Against four of tungsten's fluorides, which also lack spin–orbit coupling, r²SCAN+rVV10 overbound by a mean 7% (0.9 eV). Removal energies haven't been checked against measurements, and aren't etch rates. They can jump by several eV between coverages, with how well the hole heals. Of about 1,600 whose remaining atoms another calculation also reached, a fifth were over 10% lower with the rest in its lowest known form. RPBE's removal energies can be far below the others'. In one test each on Si, TiN and HfO₂, relaxing the slabs in RPBE at its own volume raised them by 1, 5 and 19% (up to 0.65 eV), which closed under a fifth of that difference. A second search, twice as hard and from another seed, ended over 0.05 eV a cell above or below the first in 3 of 78 plain overlayers, and in 33 of 76 rebuilt layers. Those 33 differed by a median 3% of the mean reaction energy (0.04 eV), and four by over 10%. On the same structures and one k-point, VASP differed from our DFT code by a mean 0.7% in both 173 reaction energies (0.01 eV) and 100 removal energies (0.03 eV).", "lowest_structure_in_r²SCAN+rVV10": "The added atoms lie on the surface, and break none of its back bonds.", "reaction_energies_eV (negative is downhill)": [{"reaction": "OH(surface) + HCl(g) → Cl(surface) + H₂O(g)", "mean_from_the_starting_surface": {"r²SCAN+rVV10": -0.9, "RPBE": -0.74, "rev-vdW-DF2": -0.82, "HSE06": -0.9}, "methods_on_its_sign": "they agree", "mean_from_2_to_4_in_the_cell": {"r²SCAN+rVV10": -0.76, "RPBE": -0.61, "rev-vdW-DF2": -0.7, "HSE06": -0.76}}, {"reaction": "OH(surface) + 1/2 Cl₂(g) → Cl(surface) + 1/2 O₂(g) + 1/2 H₂(g)", "mean_from_the_starting_surface": {"r²SCAN+rVV10": 0.63, "RPBE": 0.72, "rev-vdW-DF2": 0.74, "HSE06": 0.74}, "methods_on_its_sign": "they agree"}], "taking_off_an_atom": {"about": "The energy to take one atom of the surface into the gas, alone or with ligands from within 5 Å. PET-MAD-S ranked up to 12 unlike atoms that have enough within that reach, mostly with only their own and the nearest others, and DFT relaxed what the easiest of those left behind. That had no further search, so each value is an upper bound on its reaction's energy in this cell. A lone atom was taken from a modified site. Bonds and moves are net changes, since a like atom can drop into the hole. Only these products were tried.", "from_this_surface": [{"leaves_as": "InCl₃(g)", "its_unpaired_electrons_in_r²SCAN+rVV10": 0, "energy_eV": {"r²SCAN+rVV10": 8.65, "RPBE": 5.67, "rev-vdW-DF2": 7.54, "HSE06": 7.12}, "methods_on_the_sign": "they agree", "bonds_cut": {"In–O": 5, "In–Cl": 7}, "its_ligands": "It had none of its 3 ligands, and took 3 from other atoms.", "atoms_tried": 1, "largest_move_of_the_rest_Å": 0.5}]}, "the_modified_layer": {"about": "All in r²SCAN+rVV10, as means over each group. For the surface's own atoms, two numbers are the values before and after the modification. Bonds are judged by distance. A back bond joins two of the starting surface's atoms, other than H and terminal groups, and counts as broken once it's 25% longer or another atom has gone into it. ICOHP (more negative for a stronger covalent bond, and not a bond energy) and the bond order ICOBI come from our DFT code's own, still provisional projection, and compare only between bonds of the same elements. Bader's charges are left out where their basins are in doubt. Löwdin's depend on the projection, and show only trends.", "added_atoms": [{"atoms": "3 Cl, bonded to 2 In", "height_over_those_Å": 1.79, "Bader_charge_e": -0.68, "Löwdin_charge_e": -0.31, "Cl–In": {"length_Å": 2.683, "range_Å": [2.61, 2.78], "ICOHP_eV": -2.86, "ICOBI": 0.4}}, {"atoms": "1 Cl, bonded to 3 In", "height_over_those_Å": 1.74, "Bader_charge_e": -0.65, "Löwdin_charge_e": -0.23, "Cl–In": {"length_Å": 2.706, "range_Å": [2.63, 2.83], "ICOHP_eV": -2.51, "ICOBI": 0.33}}], "lowest_and_highest_added_atom_over_the_starting_top_Å": [-0.66, -0.48], "mean_distance_to_the_nearest_like_added_atom_Å": {"Cl": 5.0}, "the_surface's_atoms": [{"atoms": "7 In, bonded to 1 Cl of the added atoms", "rise_Å": -0.03, "Bader_charge_e": [1.96, 1.93], "change_of_Löwdin_charge_e": -0.05, "back_bonds_an_atom": {"before": 6.0, "kept": 5.0, "lost_in_the_exchange": 1.0}, "kept_back_bonds": {"to": "O", "length_Å": [2.2, 2.184], "ICOHP_eV": [-3.46, -3.53], "ICOBI": [0.419, 0.427]}}, {"atoms": "1 In, bonded to 2 Cl of the added atoms", "rise_Å": -0.03, "Bader_charge_e": [1.97, 1.9], "change_of_Löwdin_charge_e": -0.12, "back_bonds_an_atom": {"before": 6.0, "kept": 4.0, "lost_in_the_exchange": 2.0}, "kept_back_bonds": {"to": "O", "length_Å": [2.172, 2.151], "ICOHP_eV": [-3.66, -3.78], "ICOBI": [0.437, 0.456]}}], "broken_back_bonds_in_the_cell": 0}, "levels_eV": {"about": "The edges are the highest filled and lowest empty levels on the mesh, from the vacuum over the top face. The whole slab's are often states of its untreated back. They are a thin slab's, which may be surface states, and aren't the bulk's ionisation energy or electron affinity.", "edges": {"r²SCAN+rVV10": {"before": {"whole_slab": [-5.77, -4.0]}, "after": {"whole_slab": [-7.08, -5.21]}}, "HSE06": {"before": {"whole_slab": [-6.43, -3.7]}, "after": {"whole_slab": [-7.77, -4.95]}}}, "rise_of_the_vacuum_level_over_the_held_atoms'_potential": {"r²SCAN+rVV10": 1.3, "RPBE": 1.26, "rev-vdW-DF2": 1.24, "HSE06": 1.34}}, "other_structures": {"others_that_r²SCAN+rVV10_relaxed_to_within_0.01_to_0.2_eV_a_cell": 1, "some_with_other_sites_or_bonds (which needn't be the next lowest)": [{"r²SCAN+rVV10_energy_above_this_one_eV_a_cell": 0.7, "added_atoms": "2 Cl bonded to 2 In; 2 Cl bonded to 3 In. Broken bonds of the surface's own: 2."}]}, "structure": {"about": "Relaxed in r²SCAN+rVV10, in Cartesian Å, and without its 89 deepest atoms.", "cell": [[14.324, 0.0, 0.0], [-7.162, 12.405, 0.0], [0.0, 0.0, 30.0]], "added": ["Cl 1.96 11.68 12.16", "Cl 1.94 4.85 12.16", "Cl -3.93 8.15 12.15", "Cl -5.53 11.46 11.98"], "others": ["H 5.52 11.36 12.32", "H -0.10 1.96 12.31", "O 5.45 11.45 11.36", "O -0.02 1.96 11.35", "O 10.89 2.27 10.98", "O 6.90 8.28 10.97", "O 3.69 1.85 10.96", "O 5.48 5.27 10.87", "O 7.02 2.12 10.86", "O 8.97 5.01 10.86", "O 3.78 8.19 10.77", "O -1.81 11.59 10.76", "O -1.96 5.03 10.76", "In 5.23 3.20 10.47", "In 8.95 2.92 10.46", "In 7.31 6.27 10.46", "In 8.71 9.29 10.44", "In 10.88 0.18 10.43", "In 1.87 2.88 10.43", "In 10.70 6.25 10.31", "In 7.24 0.01 10.30", "In 3.55 6.14 10.30", "In 14.28 0.02 10.20", "In 5.35 9.44 10.10", "In -1.68 3.05 10.09", "In -3.64 12.36 10.08", "In -1.80 9.65 9.98", "In -0.29 6.02 9.97", "In 2.09 9.13 9.97", "O 1.52 7.01 9.78", "O 0.34 10.21 9.78", "O -1.85 7.59 9.78", "O 3.29 4.15 9.53", "O 9.09 0.79 9.53", "O 9.10 7.46 9.52", "O -3.92 10.22 9.51", "O 3.61 10.68 9.45", "O 0.29 3.93 9.44", "O 7.20 10.50 9.31", "O 1.65 0.94 9.31", "O 12.64 0.94 9.27"]}, "run_times": ["r²SCAN+rVV10 relaxation of the starting surface in our DFT code, with other functionals' single points (138 atoms): 1,488 s on 16 vCPUs (Intel Xeon).", "r²SCAN+rVV10 relaxations of a gas in our DFT code, with other functionals' single points, 6 runs (2 to 4 atoms): 29 to 800 s each on 8 vCPUs (AMD EPYC, Intel Xeon).", "relaxations with the treatment undone, on the learned potential PET-MAD-S (1.6): 155 s on 16 vCPUs (Intel Xeon).", "HSE06 single points in our DFT code, from r²SCAN+rVV10's states, 2 runs (134 to 138 atoms): 56 to 88 s each on one H200.", "basin hopping on the learned potentials PET-MAD-XS and PET-MAD-S (1.6), 2 runs (134 atoms): 1,703 to 1,857 s each on 16 vCPUs (AMD EPYC, Intel Xeon).", "r²SCAN+rVV10 relaxations of a coverage's candidates in our DFT code, with other functionals' single points (134 atoms): 6,313 s on 16 vCPUs (Intel Xeon).", "relaxations with a learned potential, and not DFT (134 atoms): 1 s on one shared H100.", "r²SCAN+rVV10 relaxations of the surfaces that products leave behind, in our DFT code, with other functionals' single points (130 atoms): 1,765 s on 16 vCPUs (Intel Xeon)."]}